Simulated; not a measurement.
{"formula": "Rb2OsBr6", "space_group": "I4/mmm", "property": "electric field gradients and quadrupole couplings", "method": {"name": "r²SCAN+rVV10", "program": "dft", "known_error": "These runs use the DFT code's usual PAW data, as the ground state did."}, "notes": ["The gradients are for atoms at rest. Vzz is the tensor's principal value of largest size. A coupling is the size of eQVzz/h, for the isotope's tabulated quadrupole moment Q (Stone, IAEA, INDC(NDS)-0833, 2021). A site's number counts its element's sites in the structure's order.", "Spin–orbit coupling is left out, which can move the gradients at and beside Os. In our tests it moved some heavy elements' by next to nothing, and Bi's in Bi₂Se₃ by over half.", "We haven't compared a gradient at Os with measurement, so the known error doesn't cover it.", "The gradients are those of the magnetic state, whose order, uneven filling of the orbitals or slight distortion can give a site a gradient or an asymmetry that the structure's symmetry forbids. Where it makes a site's atoms differ, the largest is given. An NQR line leaves out the hyperfine field of that order, which would split it.", "The gradient at Os depends on how its open d shell is filled, which spin–orbit coupling, left out here, can change. In our tests on four salts of Fe with nearly degenerate d orbitals, the splittings were mostly 1.6 to 3 times too large.", "The remaining notes are on the crystal's structure and ground state.", "The ground state's two gaps alone don't show whether spin–orbit coupling has inverted the bands.", "Without a U, the gap in r²SCAN+rVV10 of a compound with moments on an open d shell can be several times too narrow.", "With spin–orbit coupling a gap in r²SCAN+rVV10 is usually too narrow, unless the bands are inverted, so it needn't be nearer the real one than the gap without.", "The magnetic orders were compared without spin–orbit coupling, which is strong on Os, and can change which is lowest.", "r²SCAN+rVV10 can choose the wrong magnetic order, or give one to a crystal that really has none."], "caution": "The crystal's structure or ground state is in some doubt; see the notes after the results.", "structure": {"cell": {"a": 7.491, "c": 9.884}, "sites": [["Rb", "4d", 0, 0.5, 0.25], ["Os", "2a", 0, 0, 0], ["Br", "4e", 0, 0, 0.249], ["Br", "8h", 0.2368, 0.2368, 0]], "relaxed_in": "r²SCAN+rVV10", "starting_structure": "a calculated one, made by putting other elements into a structure from the Materials Project or the Crystallography Open Database and relaxing it with the learned potential PET-OMat"}, "values": {"sites": {"Rb": {"Vzz_1e21_V_per_m2": -0.89, "asymmetry": 0.0, "isotope": "87Rb", "quadrupole_coupling_size_MHz": 2.88, "highest_NQR_line_MHz": 1.44}, "Os": {"Vzz_1e21_V_per_m2": 34.9, "asymmetry": 0.0, "Vzz_axis": "along c (towards a neighbouring Br)", "isotope": "189Os", "quadrupole_coupling_size_MHz": 726, "highest_NQR_line_MHz": 363}, "Br1": {"Vzz_1e21_V_per_m2": 35.0, "asymmetry": 0.0, "isotope": "79Br", "quadrupole_coupling_size_MHz": 261, "highest_NQR_line_MHz": 131}, "Br2": {"Vzz_1e21_V_per_m2": 37.3, "asymmetry": 0.25, "isotope": "79Br", "quadrupole_coupling_size_MHz": 278, "highest_NQR_line_MHz": 140}}}, "ground_state": {"method": "r²SCAN+rVV10", "program": "dft", "energy_above_hull_meV_per_atom": 0, "magnetic_order": "antiferromagnetic"}, "notes_on_the_results": {"notes": ["By Löwdin's projections in the DFT code, Os's d orbitals hold 6.51 electrons, and dxy + dx²−y² − (dxz + dyz)/2 − dz² is +0.64, with z along the axis of Vzz. These counts move charge from anions to cations, so they compare only between sites with like neighbours, and to about 0.03 electron. A positive imbalance makes Vzz more positive, but uneven p orbitals, which aren't counted, often outweigh it.", "The remaining notes are on the crystal's structure and ground state.", "The crystal's relaxation began in space group Fm-3m with 9 atoms in the primitive cell, and didn't keep that symmetry.", "By the formula's charges, its Os has four 5d electrons, and in an octahedron spin–orbit coupling usually leaves such an ion with no moment (J = 0). So the real crystal may well have no moments on Os, and no order of them. In our tests K₂OsBr₆ and Ba₂YIrO₆ kept their moments even with the coupling, though both are really non-magnetic (Warzanowski et al., doi:10.1103/PhysRevB.108.125120, 2023; and Hammerath et al., arXiv:1707.06027, 2017)."]}, "run_times": {"this_property": ["r²SCAN+rVV10 single point with electric field gradients (18 atoms, 128 k-points, spin-polarised): 2.6 min on 4 vCPUs (Intel Xeon).", "r²SCAN+rVV10 single point (18 atoms, 128 k-points, spin-polarised): 74 s on 16 vCPUs (Intel Xeon).", "Together these used 30 vCPU-minutes."]}}